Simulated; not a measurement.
{"series": "BHF* → BF* + H*, on the clean faces of conductors", "what_changes": "the face", "about": "These values are gathered from the members' own records, and the series may have further members that aren't given here. A pair of members is compared in the methods that have both. The methods disagree on it if two put it in opposite orders, each by more than any stated margin, and it's otherwise too close to tell if one is within that margin. Signs are counted likewise. A percentage is null where the mean size is within the margin. Agreement between methods doesn't show that they're right.", "quantities": [{"quantity": "the reaction's energy, in eV", "methods_and_checks": ["Plane-wave PAW DFT. rev-vdW-DF2 made the structures and vibrations, from starts that learned potentials proposed, and r²SCAN+rVV10, optB88-vdW and RPBE are single points on those structures. optB88-vdW is close kin to rev-vdW-DF2, so their agreement shows little, and RPBE has no dispersion, so it binds large fragments too weakly. A star marks what is adsorbed. Each fragment is alone in its cell on a clean face, where a film that grows is crowded and rough. Energies are electronic, with no zero-point energy unless they say so. Against 9 binding energies of H, O and small molecules on Ru, Rh and Ir, derived from measurements, the mean absolute error was 0.33 eV (29% of the mean size) in rev-vdW-DF2, 0.49 (43%) in r²SCAN+rVV10, 0.33 (29%) in optB88-vdW and 0.29 (25%) in RPBE. In rev-vdW-DF2, all of them were too strong. RPBE's error is mostly that of NH₃ and two alkanes, which it binds too weakly or not at all. In rev-vdW-DF2, 7 differences between them of over 0.2 eV (0.61 on average) were 25% off, and 100% had the right sign. So rev-vdW-DF2 missed our pass mark (0.2 eV and 25%, with differences under 50% off and 85% right in sign). Trends between faces are barely tested. No measured case had a halogen, a precursor or a large ligand, or was on Mo or a compound."], "members": [{"member": "Ir(100)", "rev-vdW-DF2": -1.71, "r²SCAN+rVV10": -1.91, "optB88-vdW": -1.57, "RPBE": -1.68}, {"member": "Ir(111)", "rev-vdW-DF2": -1.43, "r²SCAN+rVV10": -1.59, "optB88-vdW": -1.29, "RPBE": -1.35}, {"member": "Ir(211)", "rev-vdW-DF2": -1.58, "r²SCAN+rVV10": -1.85, "optB88-vdW": -1.4, "RPBE": -1.43}, {"member": "Mo(110)", "rev-vdW-DF2": -0.26, "r²SCAN+rVV10": -0.29, "optB88-vdW": -0.25, "RPBE": -0.24}, {"member": "Mo(111)", "rev-vdW-DF2": -0.16, "r²SCAN+rVV10": -0.17, "optB88-vdW": -0.16, "RPBE": -0.22}, {"member": "Mo(321)", "rev-vdW-DF2": -0.38, "r²SCAN+rVV10": -0.39, "optB88-vdW": -0.4, "RPBE": -0.47}, {"member": "Pt(111)", "rev-vdW-DF2": -1.42, "r²SCAN+rVV10": -1.62, "optB88-vdW": -1.24, "RPBE": -1.3}, {"member": "Rh(211)", "rev-vdW-DF2": -1.5, "r²SCAN+rVV10": -1.72, "optB88-vdW": -1.34, "RPBE": -1.31}, {"member": "W(110)", "rev-vdW-DF2": -0.28, "r²SCAN+rVV10": -0.34, "optB88-vdW": -0.27, "RPBE": -0.28}], "agreement": {"margin": 0.05, "all methods but RPBE": {"on_each_member's_sign": {"agree": 9, "disagree": 0}, "on_each_pair's_order": {"agree": 32, "disagree": 0, "too_close_to_tell": 4}}, "all methods": {"on_each_member's_sign": {"agree": 9, "disagree": 0}, "on_each_pair's_order": {"agree": 30, "disagree": 0, "too_close_to_tell": 6}}, "r²SCAN+rVV10 against rev-vdW-DF2": {"on_each_member's_sign": {"agree": 9, "disagree": 0}, "on_each_pair's_order": {"agree": 33, "disagree": 0, "too_close_to_tell": 3}, "mean_difference": -0.129, "mean_absolute_difference_as_percent_of_the_mean_size": 13.3, "mean_absolute_difference_in_changes_between_members_as_percent_of_their_mean_size": 15.8}, "optB88-vdW against rev-vdW-DF2": {"on_each_member's_sign": {"agree": 9, "disagree": 0}, "on_each_pair's_order": {"agree": 33, "disagree": 0, "too_close_to_tell": 3}, "mean_difference": 0.0889, "mean_absolute_difference_as_percent_of_the_mean_size": 9.6, "mean_absolute_difference_in_changes_between_members_as_percent_of_their_mean_size": 13.0}, "RPBE against rev-vdW-DF2": {"on_each_member's_sign": {"agree": 9, "disagree": 0}, "on_each_pair's_order": {"agree": 31, "disagree": 0, "too_close_to_tell": 5}, "mean_difference": 0.0489, "mean_absolute_difference_as_percent_of_the_mean_size": 8.5, "mean_absolute_difference_in_changes_between_members_as_percent_of_their_mean_size": 15.0}}}, {"quantity": "the barrier, as the rise from the reactants to the highest of them, the top and the products, in eV", "methods_and_checks": ["Plane-wave PAW DFT. rev-vdW-DF2 made the structures and vibrations, from starts that learned potentials proposed, and r²SCAN+rVV10, optB88-vdW and RPBE are single points on those structures. optB88-vdW is close kin to rev-vdW-DF2, so their agreement shows little, and RPBE has no dispersion, so it binds large fragments too weakly. A star marks what is adsorbed. Each fragment is alone in its cell on a clean face, where a film that grows is crowded and rough. Energies are electronic, with no zero-point energy unless they say so. Against 15 barriers of small molecules on Ru, Rh, Ir and NiAl, derived from measurements (three are those of functionals that match molecular beams, one of them RPBE), the mean absolute error was 0.41 eV (46% of the mean size) in rev-vdW-DF2, 0.50 (55%) in r²SCAN+rVV10, 0.35 (39%) in optB88-vdW and 0.16 (18%) in RPBE. On average rev-vdW-DF2 put the 7 from the gas 0.56 eV (77%) too low, the 5 splittings on the surface 0.29 eV (31%) too low and the 3 recombinations 0.28 eV (22%) too high. In rev-vdW-DF2, 29 differences between them of over 0.2 eV (0.87 on average) were 58% off, and 86% had the right sign. So rev-vdW-DF2 missed our pass mark (0.2 eV and 25%, with differences under 50% off and 85% right in sign). RPBE met it. Trends between faces are barely tested. No measured case had a halogen, a precursor or a large ligand, or was on Mo or a silicide."], "members": [{"member": "Ir(100)", "note": "The saddle's mode hardly changes the reacting B–H distance, so it's mainly another motion, such as a turn, a slide or an approach to the slab.", "rev-vdW-DF2": 0.0, "r²SCAN+rVV10": 0.0, "optB88-vdW": 0.01, "RPBE": 0.0}, {"member": "Ir(111)", "note": "The saddle's mode hardly changes the reacting B–H distance, so it's mainly another motion, such as a turn, a slide or an approach to the slab.", "rev-vdW-DF2": 0.06, "r²SCAN+rVV10": 0.06, "optB88-vdW": 0.08, "RPBE": 0.08}, {"member": "Ir(211)", "note": "The saddle's mode hardly changes the reacting B–H distance, so it's mainly another motion, such as a turn, a slide or an approach to the slab.", "rev-vdW-DF2": 0.03, "r²SCAN+rVV10": 0.04, "optB88-vdW": 0.03, "RPBE": 0.02}, {"member": "Mo(110)", "rev-vdW-DF2": 0.06, "r²SCAN+rVV10": 0.04, "optB88-vdW": 0.08, "RPBE": 0.07}, {"member": "Mo(111)", "rev-vdW-DF2": 0.18, "r²SCAN+rVV10": 0.19, "optB88-vdW": 0.2, "RPBE": 0.14}, {"member": "Mo(321)", "rev-vdW-DF2": 0.13, "r²SCAN+rVV10": 0.15, "optB88-vdW": 0.15, "RPBE": 0.09}, {"member": "Pt(111)", "note": "The saddle's mode hardly changes the reacting B–H distance, so it's mainly another motion, such as a turn, a slide or an approach to the slab.", "rev-vdW-DF2": 0.05, "r²SCAN+rVV10": 0.05, "optB88-vdW": 0.07, "RPBE": 0.09}, {"member": "Rh(211)", "note": "The saddle's mode hardly changes the reacting B–H distance, so it's mainly another motion, such as a turn, a slide or an approach to the slab.", "rev-vdW-DF2": 0.02, "r²SCAN+rVV10": 0.03, "optB88-vdW": 0.02, "RPBE": 0.0}, {"member": "W(110)", "rev-vdW-DF2": 0.11, "r²SCAN+rVV10": 0.09, "optB88-vdW": 0.13, "RPBE": 0.12}], "agreement": {"margin": 0.05, "all methods but RPBE": {"on_each_member's_sign": {"agree": 4, "disagree": 0, "too_close_to_tell": 5}, "on_each_pair's_order": {"agree": 16, "disagree": 0, "too_close_to_tell": 20}}, "all methods": {"on_each_member's_sign": {"agree": 4, "disagree": 0, "too_close_to_tell": 5}, "on_each_pair's_order": {"agree": 11, "disagree": 0, "too_close_to_tell": 25}}, "r²SCAN+rVV10 against rev-vdW-DF2": {"on_each_member's_sign": {"agree": 4, "disagree": 0, "too_close_to_tell": 5}, "on_each_pair's_order": {"agree": 16, "disagree": 0, "too_close_to_tell": 20}, "mean_difference": 0.00111, "mean_absolute_difference_as_percent_of_the_mean_size": 14.1, "mean_absolute_difference_in_changes_between_members_as_percent_of_their_mean_size": 23.0}, "optB88-vdW against rev-vdW-DF2": {"on_each_member's_sign": {"agree": 5, "disagree": 0, "too_close_to_tell": 4}, "on_each_pair's_order": {"agree": 19, "disagree": 0, "too_close_to_tell": 17}, "mean_difference": 0.0144, "mean_absolute_difference_as_percent_of_the_mean_size": 20.3, "mean_absolute_difference_in_changes_between_members_as_percent_of_their_mean_size": 13.1}, "RPBE against rev-vdW-DF2": {"on_each_member's_sign": {"agree": 5, "disagree": 0, "too_close_to_tell": 4}, "on_each_pair's_order": {"agree": 13, "disagree": 0, "too_close_to_tell": 23}, "mean_difference": -0.00333, "mean_absolute_difference_as_percent_of_the_mean_size": 29.7, "mean_absolute_difference_in_changes_between_members_as_percent_of_their_mean_size": 47.5}}}]}